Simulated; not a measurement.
{"formula": "Ru2NbGe", "space_group": "I4/mmm", "property": "relaxed structure and formation energy", "method": {"name": "r²SCAN", "program": "dft", "known_error": "On alloys and other crystals with few anions or none in our tests, it missed measured formation enthalpies by 0.05 eV per atom and volumes by 1.5% on average. Its competing phases and elements may have used any of our builds. Put on one zero, their energies agreed within 0.13 meV per atom in nine of ten, but about one magnetic run in fifty ended in another state."}, "notes": ["A learned potential took the relaxation's first steps, and DFT finished it. No distortion of lower symmetry was looked for, except any that an order of spins or orbitals brings, so the crystal may be unstable against one.", "The hull is built from a list of measured and predicted phases of these elements, in the same method. Most of those were relaxed by a learned potential and then loosely by DFT, which in a few left the potential's cell as it was.", "In our tests the cohesive energies of 22 transition metals missed by 0.4 eV per atom on average, and a compound carries its elements' errors in proportion.", "The states at the Fermi level are averaged over about 0.1 eV.", "The formation energy is relative to hcp Ru, bcc Nb and diamond Ge."], "values": {"formation_energy_eV_per_atom": -0.369, "energy_above_hull_meV_per_atom": 40, "cohesive_energy_eV_per_atom": 6.1, "band_gap_eV": 0.0, "states_at_fermi_level_per_eV_per_atom": 0.41, "unenhanced_sommerfeld_coefficient_mJ_per_K2_per_mol_of_atoms": 0.96, "density_g_per_cm3": 10.39, "volume_Å3_per_atom": 14.68, "magnetic_order": "none", "dimensions_of_bonding": 3, "is_polar": false, "nearest_neighbours_Å": {"Ru–Ge": 2.69, "Ru–Nb": 2.69}, "neighbours": {"Ru": "4 Nb at 2.69 Å, 4 Ge at 2.69 Å and 4 Ru at 2.94 Å [cuboctahedron]", "Nb": "8 Ru at 2.69 Å and 4 Ge at 2.94 Å [cuboctahedron]", "Ge": "8 Ru at 2.69 Å and 4 Nb at 2.94 Å [cuboctahedron]"}, "lowest_mixture_of_other_formulas": [{"formula": "Nb2Ru3Ge2", "space_group": "R3m", "share_of_atoms": 0.547, "formation_energy_eV_per_atom": -0.464, "structure_is_from": "OQMD"}, {"formula": "Nb2Ru5Ge", "space_group": "Pbam", "share_of_atoms": 0.375, "formation_energy_eV_per_atom": -0.347, "structure_is_from": "Alexandria"}, {"formula": "Ru2Ge3", "space_group": "Pbcn", "share_of_atoms": 0.078, "formation_energy_eV_per_atom": -0.326, "structure_is_from": "the Materials Project"}], "energy_above_that_mixture_meV_per_atom": 40}, "structure": {"cell": {"a": 4.153, "c": 6.812}, "sites": [["Ru", "4d", 0, 0.5, 0.25], ["Nb", "2a", 0, 0, 0], ["Ge", "2b", 0, 0, 0.5]], "relaxed_in": "r²SCAN", "before_relaxation": {"source": "a calculated one from the Open Quantum Materials Database", "space_group": "I4/mmm", "cell": {"a": 4.174, "c": 6.893}, "sites": [["Ru", "4d", 0, 0.5, 0.25], ["Nb", "2a", 0, 0, 0], ["Ge", "2b", 0, 0, 0.5]]}}, "notes_on_the_results": {"notes": ["Another structure of this formula, one from the Materials Project in space group I4/mmm too but with its atoms arranged differently, lies 39 meV per atom above the crystal.", "No lower state came from starting with parallel or opposed spins."]}, "run_times": {"relaxation_and_ground_state": ["The learned potential PET-MAD, first guess at the structure, which DFT may not use (4 atoms): 18 s on 4 vCPUs (AMD EPYC).", "r²SCAN single point, 10 runs: from 6 s (4 atoms, 600 k-points, light settings) to 15 s (8 atoms, 300 k-points, spin-polarised, light settings) on 4 vCPUs (AMD EPYC), summing to 99 s.", "r²SCAN relaxation (4 atoms, 9×9×9 k-mesh, 5 steps): 12 s on 4 vCPUs (AMD EPYC).", "r²SCAN relaxation (4 atoms, 3,888 k-points, 5 steps): 12 s on 16 vCPUs (AMD EPYC).", "r²SCAN single point with band energies (4 atoms, 800 k-points, bands at 301 k-points): 11 s on 4 vCPUs (AMD EPYC).", "Together these used 13 vCPU-minutes."]}}